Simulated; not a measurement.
{"formula": "KNa2O(OH)", "space_group": "I4mm", "property": "doping limits", "method": {"name": "r²SCAN supercells of the charged native defects, at one k-point, corrected for their size, and set against HSE06's band edges", "program": "VASP 6.6.1, with our DFT code for the band edges and the permittivity, and pydefect 0.10.1 for the correction", "known_error": "Where two crystals' limits differed by 0.75 eV or more, the one with the lower value had reached the higher measured carrier density in 26 of 26 p-type pairs, mostly against three oxides, and 36 of 47 n-type ones, and in wide gaps the limits can be too hopeful by 0.7 eV or more."}, "notes": ["A limit is the Fermi level at which the first of these native defects costs nothing, and says nothing of whether a dopant dissolves or is shallow.", "The remaining notes are on the crystal's structure and ground state.", "The gap in r²SCAN is typically 20 to 30% too narrow, by our tests."], "caution": "Some of these results are doubtful; see the notes after them.", "structure": {"cell": {"a": 3.901, "c": 10.448}, "sites": [["K", "2a", 0, 0, 0], ["Na", "4b", 0, 0.5, 0.2416], ["O", "2a", 0, 0, 0.364], ["O", "2a", 0, 0, 0.6302], ["H", "2a", 0, 0, 0.4601]], "relaxed_in": "r²SCAN", "starting_structure": "a calculated one, made by putting other elements into a structure from the Materials Project or the Crystallography Open Database and relaxing it with the learned potential PET-OMat"}, "values": {"host_band_gap_eV": 3.84, "p_type_limit_above_valence_band_eV": 0.52, "n_type_limit_below_conduction_band_eV": 0.72, "growth_for_these_limits": "the best for each doping", "are_only_lower_bounds": true}, "ground_state": {"method": "r²SCAN", "program": "our DFT code", "energy_above_hull_meV_per_atom": 41, "magnetic_order": "none"}, "notes_on_the_results": {"notes": ["The limits are from vacancies of K, Na, O and H; the vacancy of a whole OH ion; interstitial K, Na, O and H; the antisites O on K, O on Na, O on H, K on O, Na on O and H on O. Net charges are in brackets, with any spin. With its electrons paired, each is taken at its usual charges, or, if it has none, at growing charges of both signs, up to one that is too great for it, and beyond 4 only as far as its ions' full charges lead. Unpaired electrons are tried where one of those states has a level for them. A listed state needn't be the defect's stable one anywhere in the gap, and at a high charge may include carriers that the host traps beside it. No molecular ion was calculated as an interstitial. The supercell has 54 atoms, and its images lie 9.8 Å apart. There, at one mean-value k-point, away from Γ, VASP relaxed 76 defect structures with PBEsol, and then, with r²SCAN, each defect's best at each charge that it held. A relaxation stops, often at its first step in the second functional, once it is predicted to gain under 4 meV more in the first or 8 meV in the second, and that gain is counted. One that runs out of steps may have up to 50 meV left. The size correction (after Kumagai and Oba) uses a static permittivity of 8.2 to 14.2 by axis.", "Aligned by the mean electrostatic potential, HSE06's valence-band top lies 0.73 eV below r²SCAN's, and its conduction-band bottom 0.13 eV above r²SCAN's, whose gap is 2.98 eV with the supercell's settings. The chemical potentials are bounded by the crystal's competing phases, calculated in our DFT code with r²SCAN at 0 K, and by H₂ and O₂ at 1000 K and 1 bar, with free energies from CODATA and the NIST-JANAF tables. Any lower form of its own formula is ignored. These energies put the crystal 41 meV per atom above its competing phases of other formulas, so it is taken as level with them, which narrows the chemical potentials' range or fixes them.", "p-type limit: 0.52 eV, counted from the valence-band top into the gap. With the Fermi level there, interstitial H (+) costs nothing. This is with chemical potentials, counted from the elements at 0 K, of −1.26 eV for K, −1.48 eV for Na, −1.10 eV for O and −1.96 eV for H, in equilibrium with O₂ gas at 1000 K and 1 bar, solid Na₂O from the Materials Project, solid KOH from the Materials Project and solid K₂O₂ from the Materials Project.", "In that growth, with the Fermi level at the valence-band top, the formation energies, in the order in which the donors would pin it, are −0.52 eV for interstitial H (+), −0.41 eV for the O vacancy (2+), −0.16 eV for interstitial Na (+), −0.03 eV for Na on O (3+), 0.34 eV for K on O (3+), 0.19 eV for the OH vacancy (+), 1.21 eV for Na on O (2+, spin 1/2), 0.75 eV for O on H (+), 0.82 eV for interstitial K (+), 1.94 eV for K on O (2+, spin 1/2), 1.25 eV for the O vacancy (+, spin 1/2), 1.42 eV for O on Na (+), 1.98 eV for H on O (+), 2.43 eV for O on K (+), 4.00 eV for Na on O (+) and 5.02 eV for K on O (+). Interstitial H (+) has 1 O at 0.96 Å.", "n-type limit: 0.72 eV, counted from the conduction-band bottom into the gap. With the Fermi level there, the Na vacancy (−) costs nothing. This is with chemical potentials, counted from the elements at 0 K, of 0.00 eV for K, −0.23 eV for Na, −3.61 eV for O and −0.71 eV for H, in equilibrium with H₂ gas at 1000 K and 1 bar, elemental K, solid Na₂O from the Materials Project and solid KOH from the Materials Project.", "In that growth, with the Fermi level at the conduction-band bottom, the formation energies, in the order in which the acceptors would pin it, are −0.72 eV for the Na vacancy (−), −0.53 eV for the H vacancy (−), −0.13 eV for the K vacancy (−), 0.34 eV for O on Na (3−), 1.08 eV for O on K (3−), 1.02 eV for interstitial O (2−), 1.32 eV for O on Na (2−, spin 1/2), 0.67 eV for interstitial H (−), 2.27 eV for O on K (2−, spin 1/2), 2.60 eV for O on Na (−), 2.87 eV for O on K (−), 2.96 eV for O on H (−), 3.09 eV for interstitial O (−, spin 1/2) and 3.43 eV for Na on O (−). For O on H (3−) there is only a rough estimate from PBEsol, by which it would pin the Fermi level later. Around the Na vacancy (−), its 4 nearest O (at first 2.27 to 2.33 Å away) move about 0.2 Å outwards, and its 4 nearest Na (at first 2.76 Å away) move about 0.2 Å inwards.", "HSE06 often falls short in a gap this wide. DD-RSH-CAM, a hybrid whose exact exchange follows the crystal's screening in r²SCAN, puts the band edges 6.1 eV apart, by our DFT code and without spin–orbit coupling. In oxides that is often 0.5 eV or more too wide. With its edges in place of HSE06's, the same defects would give a p-type limit of 2.17 eV and an n-type limit of 1.36 eV. That can't be trusted across so large a difference, but the limits from HSE06 are probably too hopeful.", "O on K (3+), O on K (2+), O on Na (3+), O on Na (2+), O on H (3+) and O on H (2+) are left out, since each doesn't hold that charge here, and takes electrons from the valence band or from distant atoms. K on O (−), Na on O (3−) and Na on O (2−) are left out, since each doesn't hold that charge here, and gives electrons to the conduction band or to distant atoms. Whether a defect holds a charge was tested only in PBEsol or r²SCAN, so a state that is left out might be held with the Fermi level between r²SCAN's band edge and HSE06's. The p-type limit lies beyond r²SCAN's own band edge, so such a state could pin the Fermi level sooner.", "A self-trapped hole in the perfect crystal, which isn't counted here, costs nothing with the Fermi level 0.74 eV above the valence-band top, so by this method it pins the Fermi level there first."]}, "run_times": {"this_property": ["Our DFT code, r²SCAN single point (6 atoms, 128 k-points): 5 s on 4 vCPUs (Intel Xeon).", "Our DFT code, HSE06 single point with band energies, 2 runs (6 atoms, 147 k-points): 2.6 min (bands at 2 k-points) and 2.7 min (bands at 1 k-point) on 16 vCPUs (Intel Xeon).", "Our DFT code, r²SCAN single point with band energies (6 atoms, 243 k-points, bands at 4 k-points): 5 s on 4 vCPUs (Intel Xeon).", "Our DFT code, r²SCAN DFPT Γ-point phonons, permittivity and Born charges with their ground state (6 atoms, 128 k-points, further k-points of its own for the field's response): 17 s on 4 vCPUs (Intel Xeon).", "pydefect, finite-size charge corrections, 106 runs: 1 to 4 s each on 4 vCPUs, summing to 4.7 min.", "Our DFT code, r²SCAN DFPT permittivity and Born charges with their ground state (6 atoms, 128 k-points, further k-points of its own for the field's response): 12 s on 4 vCPUs (Intel Xeon).", "Our DFT code, RPA@r²SCAN dielectric matrix at one q-point with its ground state (6 atoms, 9 k-points, 714 empty bands, 150 eV screening cutoff): 12 s on 4 vCPUs (Intel Xeon).", "Our DFT code, DD-RSH-CAM single point (6 atoms, 147 k-points): 3.3 min on 16 vCPUs (Intel Xeon).", "Our DFT code, DD-RSH-CAM's screened stand-in single point with band energies, 2 runs (6 atoms, 147 k-points): 3.9 min (bands at 2 k-points) and 5.2 min (bands at 1 k-point) on 16 vCPUs (Intel Xeon).", "Its runs, timed or not, include those on the perfect crystal, and any on an element, but not those behind its hull of competing phases."]}}